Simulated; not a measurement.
{"formula": "Sr7Zr(BO3)6", "space_group": "R-3", "property": "Raman spectrum", "method": {"name": "harmonic modes at Γ, from force constants, Born charges and Raman tensors by perturbation theory in r²SCAN, with Placzek's formula for a powder's areas at 532 nm and 300 K, off resonance", "program": "The DFT code, with our own scripts for the modes, their symmetries and their areas", "known_error": "In our tests on 40 insulators, half of 110 measured Raman lines were met within 1.4%, and nine in ten within 7%; the line of largest area was the one that is measured strongest in 8 of 10 crystals (whose spectra we took from memory), and no efficiency was set against a measured one."}, "notes": ["Strongest means of largest area. Widths aren't calculated, and a narrow line may stand taller.", "Only a few kinds of bond are examined in naming a mode's motion, so it may also stretch others.", "The remaining notes are on the crystal's structure and ground state.", "The gap in r²SCAN is typically 20 to 30% too narrow, by our tests."], "caution": "Some of these results are doubtful; see the notes after them.", "structure": {"cell": {"a": 12.511, "c": 9.448}, "sites": [["Sr", "3a", 0, 0, 0], ["Sr", "18f", 0.0415, 0.4618, 0.3177], ["Zr", "3b", 0, 0, 0.5], ["B", "18f", 0.055, 0.1997, 0.2426], ["O", "18f", 0.0093, 0.7441, 0.7973], ["O", "18f", 0.0423, 0.1575, 0.3837], ["O", "18f", 0.0501, 0.8678, 0.1564]], "relaxed_in": "r²SCAN", "starting_structure": "a calculated one from the Materials Cloud three-dimensional crystals database, as copied in the data set Massive Atomic Diversity"}, "values": {"lines_allowed_by_symmetry": 30, "strongest_line_cm-1": 283, "strongest_line_percent_of_area": 13, "strongest_line_efficiency_1e-9_per_cm_per_sr": 21, "total_efficiency_1e-9_per_cm_per_sr": 160, "lines": [{"frequency_cm-1": 56, "symmetry": "Ag", "area_percent_of_strongest": 57, "kinetic_energy_and_motion": "Sr 63%, O 36%"}, {"frequency_cm-1": 100, "symmetry": "Eg", "area_percent_of_strongest": 12, "kinetic_energy_and_motion": "Sr 91%"}, {"frequency_cm-1": 104, "symmetry": "Ag", "area_percent_of_strongest": 6, "kinetic_energy_and_motion": "Sr 68%, O 28%"}, {"frequency_cm-1": 119, "symmetry": "Eg", "area_percent_of_strongest": 35, "kinetic_energy_and_motion": "Sr 77%, O 21%"}, {"frequency_cm-1": 138, "symmetry": "Ag", "area_percent_of_strongest": 6, "kinetic_energy_and_motion": "Sr 71%, O 25%"}, {"frequency_cm-1": 147, "symmetry": "Ag", "area_percent_of_strongest": 26, "kinetic_energy_and_motion": "Sr 53%, O 41%"}, {"frequency_cm-1": 148, "symmetry": "Eg", "area_percent_of_strongest": 37, "kinetic_energy_and_motion": "Sr 57%, O 40%"}, {"frequency_cm-1": 156, "symmetry": "Ag", "area_percent_of_strongest": 4, "kinetic_energy_and_motion": "O 70%, Sr 28%; turns BO₃ groups"}, {"frequency_cm-1": 168, "symmetry": "Eg", "area_percent_of_strongest": 8, "kinetic_energy_and_motion": "O 55%, Sr 36%"}, {"frequency_cm-1": 195, "symmetry": "Eg", "area_percent_of_strongest": 52, "kinetic_energy_and_motion": "O 73%, Sr 23%; turns BO₃ groups"}, {"frequency_cm-1": 228, "symmetry": "Ag", "area_percent_of_strongest": 14, "kinetic_energy_and_motion": "O 87%; turns BO₃ groups"}, {"frequency_cm-1": 232, "symmetry": "Eg", "area_percent_of_strongest": 4, "kinetic_energy_and_motion": "O 86%; turns BO₃ groups"}, {"frequency_cm-1": 248, "symmetry": "Ag", "area_percent_of_strongest": 13, "kinetic_energy_and_motion": "O 78%; shifts BO₃ groups"}, {"frequency_cm-1": 262, "symmetry": "Eg", "area_percent_of_strongest": 55, "kinetic_energy_and_motion": "O 86%; shifts BO₃ groups"}, {"frequency_cm-1": 283, "symmetry": "Eg", "area_percent_of_strongest": 100, "kinetic_energy_and_motion": "O 88%; turns BO₃ groups"}, {"frequency_cm-1": 322, "symmetry": "Eg", "area_percent_of_strongest": 23, "kinetic_energy_and_motion": "O 89%; shifts BO₃ groups"}, {"frequency_cm-1": 334, "symmetry": "Ag", "area_percent_of_strongest": 2, "kinetic_energy_and_motion": "O 90%; turns BO₃ groups"}, {"frequency_cm-1": 370, "symmetry": "Ag", "area_percent_of_strongest": 83, "kinetic_energy_and_motion": "O 89%"}, {"frequency_cm-1": 575, "symmetry": "Ag", "area_percent_of_strongest": 3, "kinetic_energy_and_motion": "O 92%; bends BO₃ groups"}, {"frequency_cm-1": 577, "symmetry": "Eg", "area_percent_of_strongest": 8, "kinetic_energy_and_motion": "O 90%; bends BO₃ groups"}, {"frequency_cm-1": 619, "symmetry": "Eg", "area_percent_of_strongest": 2, "kinetic_energy_and_motion": "O 88%; bends BO₃ groups"}, {"frequency_cm-1": 628, "symmetry": "Ag", "area_percent_of_strongest": 66, "kinetic_energy_and_motion": "O 82%, B 18%; bends BO₃ groups"}, {"frequency_cm-1": 760, "symmetry": "Eg", "area_percent_of_strongest": "<1", "kinetic_energy_and_motion": "B 78%, O 22%; bends BO₃ groups"}, {"frequency_cm-1": 766, "symmetry": "Ag", "area_percent_of_strongest": 3, "kinetic_energy_and_motion": "B 76%, O 24%; bends BO₃ groups"}, {"frequency_cm-1": 939, "symmetry": "Eg", "area_percent_of_strongest": 4, "kinetic_energy_and_motion": "O 97%; stretches B–O"}, {"frequency_cm-1": 967, "symmetry": "Ag", "area_percent_of_strongest": 21, "kinetic_energy_and_motion": "O 100%; stretches B–O symmetrically"}, {"frequency_cm-1": 1154, "symmetry": "Eg", "area_percent_of_strongest": 27, "kinetic_energy_and_motion": "B 70%, O 30%; stretches B–O antisymmetrically"}, {"frequency_cm-1": 1266, "symmetry": "Ag", "area_percent_of_strongest": 93, "kinetic_energy_and_motion": "B 66%, O 33%; stretches B–O antisymmetrically"}, {"frequency_cm-1": 1348, "symmetry": "Ag", "area_percent_of_strongest": 1, "kinetic_energy_and_motion": "B 74%, O 26%; stretches B–O antisymmetrically"}, {"frequency_cm-1": 1357, "symmetry": "Eg", "area_percent_of_strongest": 5, "kinetic_energy_and_motion": "B 73%, O 27%; stretches B–O antisymmetrically"}], "optical_modes_by_where_symmetry_allows_them": {"Raman": "15Ag + 15Eg", "infrared": "16Au + 16Eu"}, "mean_electronic_permittivity": 3.0}, "ground_state": {"method": "r²SCAN", "program": "dft", "energy_above_hull_meV_per_atom": 0, "magnetic_order": "none"}, "notes_on_the_results": {"notes": ["The line at 1266 cm⁻¹ is 93% as strong as the strongest, so a small error could make them change places.", "For the three strongest lines, the sites with at least 15% of the kinetic energy are: O3 (74%) in the Eg line at 283 cm⁻¹; B (66%) and O2 (18%) in the Ag line at 1266 cm⁻¹; O2 (42%) and O1 (39%) in the Ag line at 370 cm⁻¹. An element's sites are numbered in the structure's order.", "A separate calculation of its harmonic spectrum, by frozen waves, found no imaginary mode at its own wavevectors."]}, "run_times": {"this_property": ["r²SCAN DFPT Γ-point phonons, permittivity and Born charges with their ground state (32 atoms, 3×3×3 k-mesh, further k-points of its own for the field's response): 60 s on 16 vCPUs (AMD EPYC).", "r²SCAN DFPT Raman tensors and χ⁽²⁾ with their ground state (32 atoms, 2×2×2 k-mesh, 3×3×3 k-mesh for the density and further k-points of its own for the field's response): 54 s on 16 vCPUs (AMD EPYC).", "Together these used 30 vCPU-minutes."]}}